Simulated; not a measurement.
{"series": "infrared bands: on hydroxylated α-Al₂O₃(0001), with 15.3 bridging OH per nm²: SiMe₂(NMe₂)₂ loses one NMe₂ after another, the first as it arrives from the gas", "what_changes": "the number of ligands already lost", "about": "These values are gathered from the members' own records, and the series may have further members that aren't given here. A pair of members is compared in the methods that have both. The methods disagree on it if two put it in opposite orders, each by more than any stated margin, and it's otherwise too close to tell if one is within that margin. Signs are counted likewise. A percentage is null where the mean size is within the margin. Agreement between methods doesn't show that they're right.", "quantities": [{"quantity": "the harmonic wavenumber of the mean C–H stretch of CH₃ on M, after the step, in cm⁻¹", "methods_and_checks": ["Plane-wave PAW DFT on slabs in VASP 6.6.1, with each method's force constants at its own minimum, for the atoms around the named group alone. In the quantity's name, M stands for an added group's central atom, A for one of the face's own atoms other than C, N, O or a chalcogen, and Hal for a halogen. A mean is over r²SCAN+rVV10's modes of that motion, by our code's assignment, whatever their phase or intensity, so neither it nor a highest mode need be where a member's band peaks. The other methods' modes are matched to those. Anharmonicity, which these values lack, lowers a stretch of H by about 4%, or more if it's hydrogen-bonded. Against 27 measured bands of groups on oxides and nitrides, mostly as powders or films, r²SCAN+rVV10's wavenumbers (with anharmonicity for stretches of H, and otherwise harmonic) are a median 1.5% off, or 27 cm⁻¹, with 11 too high. 25 are within 6%, and the worst is 9% off. Of 24 differences of 20 cm⁻¹ or more between like bands, 19 have the right sign, and their median error is 60%. 2 more measured bands couldn't be matched with a calculated one. 1 hadn't finished, and couldn't turn the verdict. That missed our marks, which were a median of 2.5%, nine in ten within 6%, four signs in five, and differences to 50%."], "members": [{"member": "0", "note": "Here it's the mean C–H stretch of CH₃ on Si.", "r²SCAN+rVV10": 3063.0, "rev-vdW-DF2": 2979.0, "PBEsol": 2999.0}, {"member": "1", "note": "Here it's the mean C–H stretch of CH₃ on Si.", "r²SCAN+rVV10": 3069.0, "rev-vdW-DF2": 2989.0, "PBEsol": 3013.0}], "agreement": {"margin": 10.0, "all methods": {"on_each_member's_sign": {"agree": 2, "disagree": 0}, "on_each_pair's_order": {"agree": 0, "disagree": 0, "too_close_to_tell": 1}}, "rev-vdW-DF2 against r²SCAN+rVV10": {"on_each_member's_sign": {"agree": 2, "disagree": 0}, "on_each_pair's_order": {"agree": 0, "disagree": 0, "too_close_to_tell": 1}, "mean_difference": -82.0, "mean_absolute_difference_as_percent_of_the_mean_size": 2.7, "mean_absolute_difference_in_changes_between_members_as_percent_of_their_mean_size": null}, "PBEsol against r²SCAN+rVV10": {"on_each_member's_sign": {"agree": 2, "disagree": 0}, "on_each_pair's_order": {"agree": 0, "disagree": 0, "too_close_to_tell": 1}, "mean_difference": -60.0, "mean_absolute_difference_as_percent_of_the_mean_size": 2.0, "mean_absolute_difference_in_changes_between_members_as_percent_of_their_mean_size": null}}}, {"quantity": "the harmonic wavenumber of the mean umbrella of CH₃ on M, after the step, in cm⁻¹", "methods_and_checks": ["Plane-wave PAW DFT on slabs in VASP 6.6.1, with each method's force constants at its own minimum, for the atoms around the named group alone. In the quantity's name, M stands for an added group's central atom, A for one of the face's own atoms other than C, N, O or a chalcogen, and Hal for a halogen. A mean is over r²SCAN+rVV10's modes of that motion, by our code's assignment, whatever their phase or intensity, so neither it nor a highest mode need be where a member's band peaks. The other methods' modes are matched to those. Anharmonicity, which these values lack, lowers a stretch of H by about 4%, or more if it's hydrogen-bonded. Against 27 measured bands of groups on oxides and nitrides, mostly as powders or films, r²SCAN+rVV10's wavenumbers (with anharmonicity for stretches of H, and otherwise harmonic) are a median 1.5% off, or 27 cm⁻¹, with 11 too high. 25 are within 6%, and the worst is 9% off. Of 24 differences of 20 cm⁻¹ or more between like bands, 19 have the right sign, and their median error is 60%. 2 more measured bands couldn't be matched with a calculated one. 1 hadn't finished, and couldn't turn the verdict. That missed our marks, which were a median of 2.5%, nine in ten within 6%, four signs in five, and differences to 50%."], "members": [{"member": "0", "note": "Here it's the mean umbrella of CH₃ on Si.", "r²SCAN+rVV10": 1248.0, "rev-vdW-DF2": 1219.0, "PBEsol": 1189.0}, {"member": "1", "note": "Here it's the mean umbrella of CH₃ on Si.", "r²SCAN+rVV10": 1262.0, "rev-vdW-DF2": 1231.0, "PBEsol": 1200.0}], "agreement": {"margin": 10.0, "all methods": {"on_each_member's_sign": {"agree": 2, "disagree": 0}, "on_each_pair's_order": {"agree": 1, "disagree": 0}}, "rev-vdW-DF2 against r²SCAN+rVV10": {"on_each_member's_sign": {"agree": 2, "disagree": 0}, "on_each_pair's_order": {"agree": 1, "disagree": 0}, "mean_difference": -30.0, "mean_absolute_difference_as_percent_of_the_mean_size": 2.4, "mean_absolute_difference_in_changes_between_members_as_percent_of_their_mean_size": 14.3}, "PBEsol against r²SCAN+rVV10": {"on_each_member's_sign": {"agree": 2, "disagree": 0}, "on_each_pair's_order": {"agree": 1, "disagree": 0}, "mean_difference": -60.5, "mean_absolute_difference_as_percent_of_the_mean_size": 4.8, "mean_absolute_difference_in_changes_between_members_as_percent_of_their_mean_size": 21.4}}}, {"quantity": "the harmonic wavenumber of the highest heavy-atom stretch of OH on two A, after the step, in cm⁻¹", "methods_and_checks": ["Plane-wave PAW DFT on slabs in VASP 6.6.1, with each method's force constants at its own minimum, for the atoms around the named group alone. In the quantity's name, M stands for an added group's central atom, A for one of the face's own atoms other than C, N, O or a chalcogen, and Hal for a halogen. A mean is over r²SCAN+rVV10's modes of that motion, by our code's assignment, whatever their phase or intensity, so neither it nor a highest mode need be where a member's band peaks. The other methods' modes are matched to those. Anharmonicity, which these values lack, lowers a stretch of H by about 4%, or more if it's hydrogen-bonded. Against 27 measured bands of groups on oxides and nitrides, mostly as powders or films, r²SCAN+rVV10's wavenumbers (with anharmonicity for stretches of H, and otherwise harmonic) are a median 1.5% off, or 27 cm⁻¹, with 11 too high. 25 are within 6%, and the worst is 9% off. Of 24 differences of 20 cm⁻¹ or more between like bands, 19 have the right sign, and their median error is 60%. 2 more measured bands couldn't be matched with a calculated one. 1 hadn't finished, and couldn't turn the verdict. That missed our marks, which were a median of 2.5%, nine in ten within 6%, four signs in five, and differences to 50%."], "members": [{"member": "0", "note": "Here it's the highest heavy-atom stretch of OH on two Al.", "r²SCAN+rVV10": 660.0, "rev-vdW-DF2": 644.0, "PBEsol": 640.0}, {"member": "1", "note": "Here it's the highest heavy-atom stretch of OH on two Al.", "r²SCAN+rVV10": 664.0, "rev-vdW-DF2": 647.0, "PBEsol": 643.0}], "agreement": {"margin": 10.0, "all methods": {"on_each_member's_sign": {"agree": 2, "disagree": 0}, "on_each_pair's_order": {"agree": 0, "disagree": 0, "too_close_to_tell": 1}}, "rev-vdW-DF2 against r²SCAN+rVV10": {"on_each_member's_sign": {"agree": 2, "disagree": 0}, "on_each_pair's_order": {"agree": 0, "disagree": 0, "too_close_to_tell": 1}, "mean_difference": -16.5, "mean_absolute_difference_as_percent_of_the_mean_size": 2.5, "mean_absolute_difference_in_changes_between_members_as_percent_of_their_mean_size": null}, "PBEsol against r²SCAN+rVV10": {"on_each_member's_sign": {"agree": 2, "disagree": 0}, "on_each_pair's_order": {"agree": 0, "disagree": 0, "too_close_to_tell": 1}, "mean_difference": -20.5, "mean_absolute_difference_as_percent_of_the_mean_size": 3.1, "mean_absolute_difference_in_changes_between_members_as_percent_of_their_mean_size": null}}}]}